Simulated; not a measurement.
{"material": "amorphous SiO₂/largely crystalline HfO₂ with an oxide layer of 75% Nb and 25% Th", "family": "dipole layers between amorphous silica and largely crystalline hafnia", "design": {"dopant": "Nb", "codopant": "Th", "share": 25}, "added_cations_1e14_per_cm2": {"Nb": 5.44, "Th": 1.81}, "method": "Learned potentials made this structure. NEP89 quenched the two films, and PET-MAD relaxed them, and then, with every mass set to 25 u, melted the middle of the stack at 5000 K, held it at 3200 K for 4.5 ps, cooled it to 1400 K in 9 ps and then to 100 K, and relaxed it. r²SCAN at 500 eV (PAW, Γ point, dipole correction) then relaxed it for up to 12 steps, towards 0.12 eV/Å. Atoms tagged 0 stayed where the potentials put them, and those tagged 2 moved as one body. The undoped stacks' and crystalline oxides' values were calculated beforehand in the DFT code, with the same PAW files. A threshold shift is the vacuum step of a blank, which is the same stack with a layer of HfO₂, less this stack's.", "check_against_measurements": "This method missed its check: for six elements, differences between mean shifts were 0.32 V off, where 0.25 was allowed and predicting no change gives 0.44. That supports a large change's direction, and not its size. The other quantities are unchecked. No measured shift was compared for Nb. No measured shift was compared for Th.", "limits": "There is no silicon channel, gate metal or fixed charge, and the layer was put at the interface by hand. The potentials have no explicit long-range electrostatics. PET-MAD's energies favour large dipoles more than r²SCAN's do, so it probably exaggerates differences between layers. The slab's free faces can set its gap. The melt's height is fixed by an assumed volume for each oxide, which the added thickness mostly repeats.", "note": "This is one small glass. Its step scatters from glass to glass by 0.6 to 1.2 V, depending on the layer, so only the mean of many is a prediction. A state's shares are as the DFT code divides it among the atoms, and another division would give other shares.", "zero_of_the_shifts": "The blank only adds HfO₂ to HfO₂, which should shift nothing, yet its vacuum step lies 0.26 ± 0.05 V from that of the stack with no layer, for an unknown cause. So the zero of these shifts is unsure by about that much, and those from the blank were mostly more negative than the measured ones. This layer's mean shift is negative from the blank and positive from the stack with no layer, so the calculation doesn't show which way it moves a threshold.", "threshold_shift_of_all_cells_V": {"mean": -0.131, "standard_error": 0.058, "cells": 126, "mean_from_the_stack_with_no_layer": 0.15}, "left_out_of_the_mean_because": "the gap was under 0.2 eV", "r2SCAN": {"vacuum_step_hafnia_less_silica_eV": -2.802, "slab_gap_eV": 0.034, "highest_filled_state_shares": {"Si": 0.04, "O": 0.94, "Hf": 0.0, "Nb": 0.02, "Th": 0.0}, "lowest_empty_state_shares": {"Si": 0.01, "O": 0.32, "Hf": 0.01, "Nb": 0.65, "Th": 0.01}, "threshold_shift_V": 1.196, "largest_force_left_eV_per_angstrom": 0.849, "dopants": {"Nb": {"effective_coordination_number": 5.14, "oxygen_bond_angstrom": 1.953, "share_of_its_oxygens_on_Si": 0.31, "share_of_its_oxygens_on_Hf": 0.38}, "Th": {"effective_coordination_number": 5.05, "oxygen_bond_angstrom": 2.297, "share_of_its_oxygens_on_Si": 0.45, "share_of_its_oxygens_on_Hf": 0.27}}, "Si_O_Si_bridges": 41, "oxygens_on_one_Si": 14, "O_O_bonds": 0}, "structure_from_the_learned_potentials": {"cell_angstrom": [10.5, 10.5, 30.0], "elements": "Si Si O O Si O O Si O Si Si Si O O O O Si Si O O O O Si O O O O O Si O Si O O O O O Si O Si O Si O O O O O O O O O Si O Si Si Si Si O Si O O O O O Si Si O O O O O O Si O Hf O Hf O O O O O O O O O Hf O Hf Hf O O O O O O Hf Hf O Hf Hf O O O O O O Hf Hf O Hf Hf Hf O O Hf O Hf O O Hf O Hf O O Hf Hf O Hf O O O O O O Hf O O O O Hf O Hf O O Nb Nb O O O O O O O O O Th O O O Th O Nb O Nb Nb O Nb O O O O", "tags": "011000010001101000101101010110100101011010111000000101110001111011010101222121111121211212211212111121122221112122212222222212112221112211221111111111111111111111111111111", "positions_angstrom": [[4.136, 7.156, 6.546], [7.889, 1.831, 12.751], [7.764, 2.061, 11.139], [8.192, 3.64, 8.864], [0.783, 10.255, 6.198], [3.46, 0.611, 9.23], [5.888, 6.121, 8.764], [4.042, 5.075, 12.797], [10.328, 5.417, 8.143], [1.398, 2.364, 6.691], [1.23, 7.497, 6.117], [4.908, 7.997, 12.284], [7.54, 0.303, 13.142], [1.045, 3.868, 6.267], [2.705, 2.933, 10.321], [9.166, 0.664, 9.063], [3.33, 0.616, 7.622], [4.938, 7.411, 9.161], [4.068, 4.303, 18.622], [4.761, 0.127, 7.083], [5.646, 2.826, 16.164], [2.094, 7.172, 20.672], [5.347, 4.935, 7.742], [3.94, 1.576, 14.674], [4.253, 4.158, 8.652], [4.672, 6.565, 13.076], [7.31, 9.97, 7.299], [2.801, 5.713, 10.26], [7.468, 9.175, 13.358], [4.71, 5.647, 6.427], [8.579, 3.296, 10.4], [0.608, 2.029, 8.072], [0.932, 1.259, 5.562], [1.115, 0.749, 10.314], [3.703, 7.352, 8.105], [4.405, 4.062, 13.995], [5.804, 9.42, 7.367], [4.6, 4.386, 11.423], [10.284, 7.593, 13.358], [8.168, 1.87, 6.917], [10.48, 1.514, 9.457], [9.794, 10.191, 6.794], [9.367, 2.322, 13.384], [7.084, 3.076, 13.44], [2.395, 5.281, 12.668], [0.265, 6.257, 5.674], [1.03, 7.616, 7.746], [5.348, 8.243, 6.299], [2.071, 10.156, 7.216], [5.714, 8.797, 8.871], [7.937, 3.423, 7.291], [10.113, 2.802, 10.358], [8.584, 0.428, 7.541], [2.63, 1.311, 10.429], [3.594, 4.287, 10.126], [1.684, 6.173, 11.458], [6.418, 3.913, 7.114], [10.377, 4.962, 6.58], [2.784, 7.264, 5.689], [4.503, 7.658, 10.741], [0.485, 6.053, 10.408], [8.492, 4.497, 11.513], [4.968, 5.565, 16.217], [0.256, 6.779, 8.911], [4.268, 3.1, 15.279], [6.467, 8.473, 12.279], [2.973, 2.084, 6.993], [9.64, 7.832, 9.359], [0.846, 8.879, 5.347], [9.006, 8.618, 13.189], [8.918, 4.305, 6.336], [6.704, 1.731, 16.796], [3.547, 0.2, 24.589], [10.167, 7.198, 23.126], [6.033, 1.948, 22.826], [8.346, 5.453, 20.565], [6.031, 5.447, 22.833], [4.681, 7.27, 20.983], [7.41, 3.563, 20.658], [6.983, 2.061, 18.412], [4.575, 9.148, 18.778], [8.651, 6.742, 15.996], [0.782, 8.946, 22.833], [0.271, 3.727, 17.163], [0.779, 5.449, 22.839], [0.586, 7.17, 19.294], [9.862, 8.892, 19.108], [2.254, 1.949, 24.218], [5.853, 0.208, 19.283], [8.796, 3.697, 24.594], [8.756, 1.953, 22.63], [6.297, 7.433, 17.175], [9.924, 0.212, 20.942], [3.509, 1.955, 22.634], [2.884, 7.256, 16.474], [10.167, 3.698, 23.123], [3.155, 1.842, 20.531], [9.578, 4.233, 15.112], [0.696, 3.543, 19.231], [8.639, 1.943, 20.534], [6.032, 8.947, 22.83], [7.095, 5.518, 14.231], [9.94, 3.708, 20.884], [3.508, 8.946, 22.637], [3.545, 3.697, 24.592], [8.754, 5.447, 22.637], [2.253, 5.447, 24.222], [3.271, 8.855, 20.404], [5.884, 0.314, 17.009], [8.491, 9.006, 20.552], [2.253, 8.946, 24.221], [0.604, 0.114, 19.11], [8.796, 0.2, 24.584], [8.794, 7.198, 24.596], [7.502, 8.946, 24.218], [9.879, 7.075, 20.954], [10.17, 0.198, 23.117], [6.354, 3.696, 24.644], [3.504, 5.447, 22.636], [7.504, 1.949, 24.214], [3.544, 7.197, 24.591], [4.92, 0.198, 23.119], [6.357, 0.2, 24.644], [1.104, 3.696, 24.65], [3.292, 5.424, 20.406], [7.502, 5.446, 24.221], [9.818, 1.835, 18.908], [5.812, 3.583, 19.341], [1.107, 0.199, 24.644], [1.104, 7.2, 24.653], [6.354, 7.198, 24.646], [2.092, 0.022, 20.567], [4.627, 0.055, 20.971], [1.81, 8.795, 18.586], [4.916, 3.697, 23.118], [8.756, 8.944, 22.636], [4.045, 6.626, 18.725], [1.758, 5.378, 18.816], [0.782, 1.95, 22.83], [4.917, 7.196, 23.12], [6.636, 5.465, 19.221], [5.928, 7.37, 19.304], [7.396, 7.245, 20.79], [4.617, 1.847, 19.197], [2.959, 0.291, 13.714], [6.921, 5.921, 16.067], [1.108, 7.494, 12.359], [1.263, 0.8, 14.107], [2.165, 3.678, 20.69], [7.086, 9.044, 19.077], [9.582, 5.483, 18.863], [0.49, 8.164, 14.779], [4.71, 3.815, 21.011], [3.132, 0.888, 11.93], [3.076, 3.767, 16.182], [10.206, 2.002, 15.532], [2.835, 9.629, 15.525], [4.043, 9.12, 13.168], [6.687, 8.897, 14.779], [4.964, 8.9, 16.151], [1.806, 1.87, 18.933], [3.402, 5.489, 17.223], [7.807, 4.621, 17.025], [8.501, 4.503, 13.421], [1.356, 8.642, 16.374], [0.398, 6.92, 17.152], [9.701, 5.372, 16.846], [8.124, 1.613, 16.051], [0.514, 10.319, 16.902], [9.651, 6.103, 13.363], [7.363, 0.395, 20.654]]}, "structure_after_r2SCAN": {"cell_angstrom": [10.5, 10.5, 30.0], "elements": "Si Si O O Si O O Si O Si Si Si O O O O Si Si O O O O Si O O O O O Si O Si O O O O O Si O Si O Si O O O O O O O O O Si O Si Si Si Si O Si O O O O O Si Si O O O O O O Si O Hf O Hf O O O O O O O O O Hf O Hf Hf O O O O O O Hf Hf O Hf Hf O O O O O O Hf Hf O Hf Hf Hf O O Hf O Hf O O Hf O Hf O O Hf Hf O Hf O O O O O O Hf O O O O Hf O Hf O O Nb Nb O O O O O O O O O Th O O O Th O Nb O Nb Nb O Nb O O O O", "tags": "011000010001101000101101010110100101011010111000000101110001111011010101222121111121211212211212111121122221112122212222222212112221112211221111111111111111111111111111111", "positions_angstrom": [[4.136, 7.156, 6.546], [8.089, 1.556, 12.581], [7.788, 2.015, 11.041], [8.192, 3.64, 8.864], [0.783, 10.255, 6.198], [3.46, 0.611, 9.23], [5.888, 6.121, 8.764], [4.2, 4.922, 12.744], [10.328, 5.417, 8.143], [1.398, 2.364, 6.691], [1.23, 7.497, 6.117], [5.192, 7.779, 12.178], [7.426, 0.07, 12.776], [1.045, 3.868, 6.267], [2.774, 2.894, 10.42], [9.166, 0.664, 9.063], [3.33, 0.616, 7.622], [4.938, 7.411, 9.161], [4.165, 3.782, 18.284], [4.761, 0.127, 7.083], [5.839, 2.414, 16.105], [2.181, 6.524, 20.274], [5.347, 4.935, 7.742], [4.23, 1.348, 14.512], [4.253, 4.158, 8.652], [4.892, 6.399, 13.059], [7.31, 9.97, 7.299], [2.989, 5.672, 10.249], [7.726, 8.972, 13.013], [4.71, 5.647, 6.427], [8.582, 3.274, 10.359], [0.608, 2.029, 8.072], [0.932, 1.259, 5.562], [1.118, 0.774, 10.349], [3.703, 7.352, 8.105], [4.595, 3.804, 13.837], [5.804, 9.42, 7.367], [4.78, 4.298, 11.354], [10.473, 7.533, 13.087], [8.168, 1.87, 6.917], [10.487, 1.513, 9.459], [9.794, 10.191, 6.794], [9.641, 1.564, 13.104], [7.498, 2.838, 13.471], [2.56, 5.174, 12.626], [0.265, 6.257, 5.674], [1.03, 7.616, 7.746], [5.348, 8.243, 6.299], [2.071, 10.156, 7.216], [5.714, 8.797, 8.871], [7.937, 3.423, 7.291], [10.128, 2.824, 10.344], [8.584, 0.428, 7.541], [2.651, 1.274, 10.438], [3.689, 4.212, 10.137], [1.836, 6.053, 11.371], [6.418, 3.913, 7.114], [10.377, 4.962, 6.58], [2.784, 7.264, 5.689], [4.527, 7.605, 10.732], [0.634, 5.893, 10.35], [8.382, 4.495, 11.436], [5.062, 4.804, 16.091], [0.256, 6.779, 8.911], [4.493, 2.882, 15.164], [6.778, 8.086, 12.001], [2.973, 2.084, 6.993], [9.727, 7.811, 9.513], [0.846, 8.879, 5.347], [9.339, 8.685, 12.842], [8.918, 4.305, 6.336], [6.854, 1.12, 16.48], [3.662, -0.478, 24.132], [10.282, 6.519, 22.668], [6.148, 1.27, 22.368], [8.555, 4.782, 20.066], [6.146, 4.769, 22.376], [4.811, 6.577, 20.556], [7.505, 3.018, 20.128], [7.184, 1.379, 18.106], [4.716, 8.505, 18.426], [8.717, 6.131, 16.341], [0.897, 8.268, 22.376], [0.454, 3.04, 16.778], [0.894, 4.77, 22.382], [0.725, 6.508, 18.875], [10.009, 8.207, 18.654], [2.369, 1.27, 23.76], [5.969, -0.44, 18.879], [8.911, 3.018, 24.137], [8.871, 1.275, 22.173], [6.283, 6.858, 16.79], [10.011, -0.464, 20.493], [3.624, 1.277, 22.176], [3.292, 6.83, 15.952], [10.282, 3.02, 22.665], [3.278, 1.176, 20.085], [9.964, 3.899, 14.598], [0.807, 2.881, 18.813], [8.669, 1.31, 20.056], [6.147, 8.269, 22.373], [7.191, 5.32, 14.332], [10.026, 3.03, 20.465], [3.623, 8.268, 22.18], [3.66, 3.019, 24.135], [8.869, 4.768, 22.18], [2.368, 4.768, 23.765], [3.393, 8.176, 19.973], [5.953, -0.234, 16.659], [8.623, 8.327, 20.09], [2.368, 8.268, 23.764], [0.721, -0.508, 18.724], [8.911, -0.478, 24.127], [8.909, 6.519, 24.138], [7.617, 8.268, 23.761], [10.001, 6.436, 20.525], [10.285, -0.48, 22.66], [6.469, 3.018, 24.186], [3.619, 4.768, 22.178], [7.619, 1.27, 23.757], [3.659, 6.518, 24.133], [5.035, -0.48, 22.662], [6.472, -0.479, 24.186], [1.219, 3.018, 24.192], [3.408, 4.739, 20.009], [7.617, 4.768, 23.763], [9.94, 1.184, 18.513], [5.869, 2.95, 18.819], [1.222, -0.48, 24.186], [1.219, 6.521, 24.196], [6.469, 6.52, 24.189], [2.217, -0.65, 20.152], [4.735, -0.56, 20.549], [1.964, 8.15, 18.174], [5.031, 3.019, 22.661], [8.871, 8.266, 22.178], [4.02, 6.115, 18.361], [1.908, 4.713, 18.461], [0.897, 1.271, 22.373], [5.032, 6.517, 22.662], [6.784, 4.844, 18.355], [6.018, 6.76, 18.835], [7.52, 6.496, 20.246], [4.739, 1.216, 18.743], [3.247, 0.08, 13.594], [7.01, 5.083, 16.275], [1.356, 7.424, 12.2], [1.562, 0.479, 14.013], [2.271, 2.998, 20.295], [7.218, 8.402, 18.659], [9.876, 4.818, 18.48], [0.65, 7.921, 14.57], [4.86, 3.157, 20.561], [3.278, 0.675, 11.834], [3.116, 3.328, 15.93], [10.291, 1.469, 15.174], [3.074, 9.286, 15.329], [4.48, 8.936, 13.14], [7.126, 8.59, 14.467], [5.262, 8.337, 15.534], [1.932, 1.211, 18.529], [3.314, 5.089, 16.895], [8.272, 3.7, 16.549], [8.515, 4.539, 13.302], [1.687, 8.215, 16.077], [0.913, 6.148, 16.651], [10.011, 4.793, 16.334], [8.2, 0.92, 15.666], [0.711, 9.789, 16.602], [9.725, 6.114, 13.216], [7.478, -0.284, 20.262]]}, "run_times": ["melt and quench of 2 cells with the learned potential PET-MAD, 64 runs (171 atoms): 2,318 to 5,538 s each on 4 vCPUs (AMD EPYC, Intel Xeon).", "r²SCAN relaxation, 128 runs (171 atoms): 137 to 704 s each on 16 vCPUs (AMD EPYC, Intel Xeon).", "HSE06 single point, 4 runs (171 atoms): 494 to 1,164 s each on 16 vCPUs (AMD EPYC, Intel Xeon)."]}